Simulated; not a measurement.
{"material": "amorphous Ti₀.₉Zn₀.₁O₁.₃₈N₀.₃₅ on GaN", "family": "amorphous insulators on GaN and silicon carbide", "design": {"channel": "GaN", "host": "Ti", "guest": "Zn", "share": 0.1, "nitrogen": 0.2}, "what": "one periodic stack of amorphous Ti₀.₉Zn₀.₁O₁.₃₈N₀.₃₅ and GaN(0001), with two interfaces", "formula": "Ga120Ti38Zn4H18N136O65", "method": "Quenched from the melt with the learned potential PET-MAD, and partly relaxed in r²SCAN with the channel's inner planes held. The barriers use this stack's line-up, HSE06 edges for the channel, and dielectric-dependent PBE0 edges for the vibrating glass. The channel is two mirrored halves, whose backs are capped with hydrogen and face each other across a gap.", "check_against_measurements": {"summary": "Barriers for holes were compared with 18 photoemission values from three groups, mostly of simple oxides on GaN. A change of insulator within one group's values was 0.63 eV off, against 1.03 eV for predicting no change, but among the metal oxides alone it was hardly better than predicting no change. Barriers for electrons failed the same check (1.6 eV off, no better than no change), and oxynitrides, the interface's own dipole and the other properties are unchecked.", "properties": {"barrier for holes": {"bar": "missed, with an error in a change of 0.63 eV, where 0.5 was allowed and predicting no change gives 1.03", "least_change_taken_as_resolved": "0.65 eV"}}, "failed": {"barrier for electrons": "an error in a change of 1.63 eV, against a bar of 0.50 and 1.60 for predicting no change"}}, "known_limit": "Against 12 measured cases on GaN and SiC, ten of this method's conduction edges were within about 0.8 eV, as often high as low. MgO's was about 3 eV too low, and that of an oxide of Al and Ti 1.5 eV too high. So a change in the barrier for electrons between insulators was no better than predicting none.", "caveats": ["By our own rule, a cell is partly crystallised if its cations' strongest Bragg peak is over half a perfect crystal's. Glassy ones have 0.15 to 0.4 of it, and some lie between.", "The hybrid's gaps of these glasses can miss those of real films by about 2 eV either way. Silica's is 9.9 eV against a measured 8.9 (Afanas'ev and Stesmans, 2000), and MgO's barriers on GaN are 2.3 eV for holes and 0.1 for electrons, against a measured 1.2 and 2.8 (Supardan and colleagues, 2019)."], "against_photoemission": "This very pair wasn't compared. In the check's TiO₂ on GaN, the insulator's conduction edge over the channel's valence edge is 0.53 eV above one group's measured value, and the barrier for holes is 0.34 eV above one group's measured value. Nitrogen moves the valence edge, and this design may miss by another amount.", "quench_ps": 13.8, "partly_crystallised": false, "strongest_bragg_peak_of_the_cations": 0.368, "barriers_ev": {"electrons": 0.769, "holes": -0.509}, "r2scan_gap_at_one_k_point_ev": 1.828, "largest_force_left_ev_angstrom": 0.088, "structure_from_learned_potential": {"lattice_angstrom": [[9.567, 5.524, 0.0], [-9.567, 5.524, 0.0], [0.0, 0.0, 45.841]], "sites_fractional": [["Ga", 0.9966, 0.5013, 0.6114], ["Ga", 0.1665, 0.8396, 0.611], ["Ga", 0.0037, 0.001, 0.6124], ["Ga", 0.168, 0.3345, 0.6099], ["Ga", 0.332, 0.6671, 0.6133], ["Ga", 0.3342, 0.1694, 0.6111], ["Ga", 0.5029, 0.5009, 0.6106], ["Ga", 0.6626, 0.8332, 0.6128], ["Ga", 0.4937, 0.9934, 0.6119], ["Ga", 0.6662, 0.3362, 0.6122], ["Ga", 0.8357, 0.67, 0.6134], ["Ga", 0.8328, 0.1667, 0.6047], ["N", 0.1661, 0.668, 0.5992], ["N", 0.3358, 0.0045, 0.5971], ["N", 0.1664, 0.168, 0.5976], ["N", 0.3343, 0.5028, 0.5983], ["N", 0.4962, 0.8295, 0.5974], ["N", 0.5013, 0.3331, 0.5968], ["N", 0.6698, 0.6712, 0.5988], ["N", 0.8334, 0.9992, 0.5989], ["N", 0.6637, 0.1651, 0.5994], ["N", 0.832, 0.501, 0.5979], ["N", 0.9971, 0.8346, 0.597], ["N", 0.9996, 0.335, 0.5972], ["Ga", 0.1674, 0.6675, 0.5558], ["Ga", 0.3335, 0.0006, 0.5551], ["Ga", 0.1667, 0.1661, 0.5551], ["Ga", 0.3344, 0.5014, 0.5553], ["Ga", 0.4993, 0.8324, 0.5553], ["Ga", 0.5, 0.333, 0.5549], ["Ga", 0.668, 0.6675, 0.5558], ["Ga", 0.8334, 0.9976, 0.555], ["Ga", 0.6641, 0.1664, 0.555], ["Ga", 0.833, 0.5007, 0.5554], ["Ga", 0.9993, 0.833, 0.5552], ["Ga", 0.0014, 0.3351, 0.5541], ["N", 0.0, 0.5, 0.5414], ["N", 0.1667, 0.8333, 0.5414], ["N", 0.0, 0.0, 0.5414], ["N", 0.1667, 0.3333, 0.5414], ["N", 0.3333, 0.6667, 0.5414], ["N", 0.3333, 0.1667, 0.5414], ["N", 0.5, 0.5, 0.5414], ["N", 0.6667, 0.8333, 0.5414], ["N", 0.5, 0.0, 0.5414], ["N", 0.6667, 0.3333, 0.5414], ["N", 0.8333, 0.6667, 0.5414], ["N", 0.8333, 0.1667, 0.5414], ["Ga", 0.0, 0.5, 0.4987], ["Ga", 0.1667, 0.8333, 0.4987], ["Ga", 0.0, 0.0, 0.4987], ["Ga", 0.1667, 0.3333, 0.4987], ["Ga", 0.3333, 0.6667, 0.4987], ["Ga", 0.3333, 0.1667, 0.4987], ["Ga", 0.5, 0.5, 0.4987], ["Ga", 0.6667, 0.8333, 0.4987], ["Ga", 0.5, 0.0, 0.4987], ["Ga", 0.6667, 0.3333, 0.4987], ["Ga", 0.8333, 0.6667, 0.4987], ["Ga", 0.8333, 0.1667, 0.4987], ["N", 0.1667, 0.6667, 0.4848], ["N", 0.3333, 1.0, 0.4848], ["N", 0.1667, 0.1667, 0.4848], ["N", 0.3333, 0.5, 0.4848], ["N", 0.5, 0.8333, 0.4848], ["N", 0.5, 0.3333, 0.4848], ["N", 0.6667, 0.6667, 0.4848], ["N", 0.8333, 1.0, 0.4848], ["N", 0.6667, 0.1667, 0.4848], ["N", 0.8333, 0.5, 0.4848], ["N", 0.0, 0.8333, 0.4848], ["N", 1.0, 0.3333, 0.4848], ["Ga", 0.1667, 0.6667, 0.4421], ["Ga", 0.3333, 1.0, 0.4421], ["Ga", 0.1667, 0.1667, 0.4421], ["Ga", 0.3333, 0.5, 0.4421], ["Ga", 0.5, 0.8333, 0.4421], ["Ga", 0.5, 0.3333, 0.4421], ["Ga", 0.6667, 0.6667, 0.4421], ["Ga", 0.8333, 1.0, 0.4421], ["Ga", 0.6667, 0.1667, 0.4421], ["Ga", 0.8333, 0.5, 0.4421], ["Ga", 0.0, 0.8333, 0.4421], ["Ga", 1.0, 0.3333, 0.4421], ["N", 0.0, 0.5, 0.4281], ["N", 0.1667, 0.8333, 0.4281], ["N", 0.0, 0.0, 0.4281], ["N", 0.1667, 0.3333, 0.4281], ["N", 0.3333, 0.6667, 0.4281], ["N", 0.3333, 0.1667, 0.4281], ["N", 0.5, 0.5, 0.4281], ["N", 0.6667, 0.8333, 0.4281], ["N", 0.5, 0.0, 0.4281], ["N", 0.6667, 0.3333, 0.4281], ["N", 0.8333, 0.6667, 0.4281], ["N", 0.8333, 0.1667, 0.4281], ["Ga", 0.0, 0.5, 0.3854], ["Ga", 0.1667, 0.8333, 0.3854], ["Ga", 0.0, 0.0, 0.3854], ["Ga", 0.1667, 0.3333, 0.3854], ["Ga", 0.3333, 0.6667, 0.3854], ["Ga", 0.3333, 0.1667, 0.3854], ["Ga", 0.5, 0.5, 0.3854], ["Ga", 0.6667, 0.8333, 0.3854], ["Ga", 0.5, 0.0, 0.3854], ["Ga", 0.6667, 0.3333, 0.3854], ["Ga", 0.8333, 0.6667, 0.3854], ["Ga", 0.8333, 0.1667, 0.3854], ["N", 0.1667, 0.6667, 0.3715], ["N", 0.3333, 1.0, 0.3715], ["N", 0.1667, 0.1667, 0.3715], ["N", 0.3333, 0.5, 0.3715], ["N", 0.5, 0.8333, 0.3715], ["N", 0.5, 0.3333, 0.3715], ["N", 0.6667, 0.6667, 0.3715], ["N", 0.8333, 1.0, 0.3715], ["N", 0.6667, 0.1667, 0.3715], ["N", 0.8333, 0.5, 0.3715], ["N", 0.0, 0.8333, 0.3715], ["N", 1.0, 0.3333, 0.3715], ["H", 0.3333, 1.0, 0.3492], ["H", 0.1667, 0.1667, 0.3492], ["H", 0.3333, 0.5, 0.3492], ["H", 0.5, 0.8333, 0.3492], ["H", 0.6667, 0.6667, 0.3492], ["H", 0.6667, 0.1667, 0.3492], ["H", 0.8333, 0.5, 0.3492], ["H", 0.0, 0.8333, 0.3492], ["H", 1.0, 0.3333, 0.3492], ["Ga", 0.994, 0.5004, 0.9998], ["Ga", 0.1613, 0.8329, 0.9997], ["Ga", 0.9955, 0.0009, 0.0005], ["Ga", 0.1618, 0.3339, 0.0007], ["Ga", 0.3313, 0.6699, 0.0012], ["Ga", 0.3268, 0.1688, 0.0011], ["Ga", 0.4959, 0.5023, 0.001], ["Ga", 0.6603, 0.834, 0.0001], ["Ga", 0.4918, 0.9998, 0.9977], ["Ga", 0.6646, 0.334, 0.0007], ["Ga", 0.8256, 0.6661, 0.0014], ["Ga", 0.8307, 0.1695, 0.9983], ["N", 0.1618, 0.6658, 0.014], ["N", 0.3258, 0.0009, 0.0139], ["N", 0.1608, 0.168, 0.0148], ["N", 0.3285, 0.5006, 0.0142], ["N", 0.4957, 0.8373, 0.0143], ["N", 0.4984, 0.3355, 0.014], ["N", 0.661, 0.6688, 0.0149], ["N", 0.8276, 0.0018, 0.0131], ["N", 0.6621, 0.1644, 0.0128], ["N", 0.8293, 0.4994, 0.0149], ["N", 0.9955, 0.8343, 0.0138], ["N", 0.9955, 0.3345, 0.0139], ["Ga", 0.1659, 0.6665, 0.0566], ["Ga", 0.3327, 0.9998, 0.0563], ["Ga", 0.1661, 0.1668, 0.057], ["Ga", 0.3327, 0.5001, 0.0568], ["Ga", 0.4998, 0.8345, 0.0565], ["Ga", 0.5003, 0.3337, 0.0567], ["Ga", 0.6661, 0.6672, 0.057], ["Ga", 0.8324, 0.0005, 0.0561], ["Ga", 0.666, 0.1656, 0.0559], ["Ga", 0.8331, 0.4997, 0.057], ["Ga", 0.0001, 0.8337, 0.0565], ["Ga", 0.9992, 0.3334, 0.0564], ["N", 0.0, 0.5, 0.0706], ["N", 0.1667, 0.8333, 0.0706], ["N", 0.0, 0.0, 0.0706], ["N", 0.1667, 0.3333, 0.0706], ["N", 0.3333, 0.6667, 0.0706], ["N", 0.3333, 0.1667, 0.0706], ["N", 0.5, 0.5, 0.0706], ["N", 0.6667, 0.8333, 0.0706], ["N", 0.5, 0.0, 0.0706], ["N", 0.6667, 0.3333, 0.0706], ["N", 0.8333, 0.6667, 0.0706], ["N", 0.8333, 0.1667, 0.0706], ["Ga", 0.0, 0.5, 0.1133], ["Ga", 0.1667, 0.8333, 0.1133], ["Ga", 0.0, 0.0, 0.1133], ["Ga", 0.1667, 0.3333, 0.1133], ["Ga", 0.3333, 0.6667, 0.1133], ["Ga", 0.3333, 0.1667, 0.1133], ["Ga", 0.5, 0.5, 0.1133], ["Ga", 0.6667, 0.8333, 0.1133], ["Ga", 0.5, 0.0, 0.1133], ["Ga", 0.6667, 0.3333, 0.1133], ["Ga", 0.8333, 0.6667, 0.1133], ["Ga", 0.8333, 0.1667, 0.1133], ["N", 0.1667, 0.6667, 0.1273], ["N", 0.3333, 1.0, 0.1273], ["N", 0.1667, 0.1667, 0.1273], ["N", 0.3333, 0.5, 0.1273], ["N", 0.5, 0.8333, 0.1273], ["N", 0.5, 0.3333, 0.1273], ["N", 0.6667, 0.6667, 0.1273], ["N", 0.8333, 1.0, 0.1273], ["N", 0.6667, 0.1667, 0.1273], ["N", 0.8333, 0.5, 0.1273], ["N", 0.0, 0.8333, 0.1273], ["N", 1.0, 0.3333, 0.1273], ["Ga", 0.1667, 0.6667, 0.17], ["Ga", 0.3333, 1.0, 0.17], ["Ga", 0.1667, 0.1667, 0.17], ["Ga", 0.3333, 0.5, 0.17], ["Ga", 0.5, 0.8333, 0.17], ["Ga", 0.5, 0.3333, 0.17], ["Ga", 0.6667, 0.6667, 0.17], ["Ga", 0.8333, 1.0, 0.17], ["Ga", 0.6667, 0.1667, 0.17], ["Ga", 0.8333, 0.5, 0.17], ["Ga", 0.0, 0.8333, 0.17], ["Ga", 1.0, 0.3333, 0.17], ["N", 0.0, 0.5, 0.1839], ["N", 0.1667, 0.8333, 0.1839], ["N", 0.0, 0.0, 0.1839], ["N", 0.1667, 0.3333, 0.1839], ["N", 0.3333, 0.6667, 0.1839], ["N", 0.3333, 0.1667, 0.1839], ["N", 0.5, 0.5, 0.1839], ["N", 0.6667, 0.8333, 0.1839], ["N", 0.5, 0.0, 0.1839], ["N", 0.6667, 0.3333, 0.1839], ["N", 0.8333, 0.6667, 0.1839], ["N", 0.8333, 0.1667, 0.1839], ["Ga", 0.0, 0.5, 0.2266], ["Ga", 0.1667, 0.8333, 0.2266], ["Ga", 0.0, 0.0, 0.2266], ["Ga", 0.1667, 0.3333, 0.2266], ["Ga", 0.3333, 0.6667, 0.2266], ["Ga", 0.3333, 0.1667, 0.2266], ["Ga", 0.5, 0.5, 0.2266], ["Ga", 0.6667, 0.8333, 0.2266], ["Ga", 0.5, 0.0, 0.2266], ["Ga", 0.6667, 0.3333, 0.2266], ["Ga", 0.8333, 0.6667, 0.2266], ["Ga", 0.8333, 0.1667, 0.2266], ["N", 0.1667, 0.6667, 0.2406], ["N", 0.3333, 1.0, 0.2406], ["N", 0.1667, 0.1667, 0.2406], ["N", 0.3333, 0.5, 0.2406], ["N", 0.5, 0.8333, 0.2406], ["N", 0.5, 0.3333, 0.2406], ["N", 0.6667, 0.6667, 0.2406], ["N", 0.8333, 1.0, 0.2406], ["N", 0.6667, 0.1667, 0.2406], ["N", 0.8333, 0.5, 0.2406], ["N", 0.0, 0.8333, 0.2406], ["N", 1.0, 0.3333, 0.2406], ["H", 0.3333, 1.0, 0.2628], ["H", 0.1667, 0.1667, 0.2628], ["H", 0.3333, 0.5, 0.2628], ["H", 0.5, 0.8333, 0.2628], ["H", 0.6667, 0.6667, 0.2628], ["H", 0.6667, 0.1667, 0.2628], ["H", 0.8333, 0.5, 0.2628], ["H", 0.0, 0.8333, 0.2628], ["H", 1.0, 0.3333, 0.2628], ["O", 0.1558, 0.3381, 0.6505], ["O", 0.6327, 0.1829, 0.7405], ["O", 0.257, 0.7718, 0.8551], ["Ti", 0.8347, 0.5171, 0.6743], ["N", 0.4502, 0.795, 0.9079], ["N", 0.2659, 0.6206, 0.8031], ["Ti", 0.1432, 0.4777, 0.6701], ["Ti", 0.0091, 0.1559, 0.9373], ["N", 0.2685, 0.8303, 0.7476], ["Ti", 0.0941, 0.2825, 0.7382], ["Zn", 0.3304, 0.0037, 0.6729], ["N", 0.8079, 0.6429, 0.9611], ["Ti", 0.5091, 0.6956, 0.9352], ["Ti", 0.6277, 0.7303, 0.7844], ["N", 0.9786, 0.4949, 0.957], ["O", 0.5259, 0.9578, 0.7632], ["O", 0.4429, 0.056, 0.8544], ["Ti", 0.3214, 0.8355, 0.9383], ["Ti", 0.5097, 0.3473, 0.6726], ["Ti", 0.3667, 0.787, 0.7754], ["N", 0.0115, 0.7965, 0.7523], ["O", 0.7558, 0.027, 0.718], ["O", 0.7092, 0.6753, 0.7504], ["Ti", 0.1277, 0.7632, 0.8861], ["O", 0.6313, 0.6425, 0.9148], ["Ti", 0.8203, 0.6089, 0.879], ["O", 0.1528, 0.4914, 0.8628], ["N", 0.7993, 0.4731, 0.7677], ["O", 0.1656, 0.8828, 0.6487], ["Zn", 0.1612, 0.5113, 0.9428], ["O", 0.064, 0.1411, 0.7667], ["Ti", 0.4926, 0.9743, 0.8853], ["O", 0.9929, 0.0252, 0.9607], ["Ti", 0.608, 0.6418, 0.8424], ["O", 0.7585, 0.1158, 0.7971], ["O", 0.4576, 0.6263, 0.8625], ["O", 0.2157, 0.331, 0.8122], ["O", 0.9884, 0.476, 0.6521], ["O", 0.4064, 0.4009, 0.6995], ["O", 0.5187, 0.4804, 0.6493], ["O", 0.6744, 0.3498, 0.6529], ["O", 0.0735, 0.5675, 0.7566], ["O", 0.9875, 0.4627, 0.8156], ["O", 0.9771, 0.7584, 0.9062], ["O", 0.7933, 0.729, 0.8051], ["Ti", 0.3444, 0.2297, 0.7284], ["Ti", 0.1466, 0.6648, 0.8218], ["Ti", 0.7454, 0.8563, 0.7229], ["N", 0.2909, 0.8658, 0.8032], ["O", 0.4596, 0.6804, 0.765], ["O", 0.157, 0.3365, 0.9595], ["Ti", 0.1086, 0.1479, 0.804], ["O", 0.0242, 0.7461, 0.8056], ["Ti", 0.3328, 0.5003, 0.7926], ["O", 0.6517, 0.9901, 0.8643], ["N", 0.6724, 0.4718, 0.7023], ["O", 0.1691, 0.2096, 0.9149], ["O", 0.9188, 0.2701, 0.7529], ["O", 0.4522, 0.9088, 0.7039], ["O", 0.486, 0.5094, 0.96], ["O", 0.8947, 0.3376, 0.8998], ["Ti", 0.438, 0.0188, 0.7326], ["Ti", 0.088, 0.7206, 0.7277], ["O", 0.6575, 0.5164, 0.8585], ["O", 0.324, 0.5119, 0.9155], ["Ti", 0.789, 0.1421, 0.8877], ["O", 0.8183, 0.7711, 0.8608], ["N", 0.9419, 0.0186, 0.8251], ["O", 0.6686, 0.3268, 0.9592], ["O", 0.0161, 0.0117, 0.6529], ["Ti", 0.3213, 0.6185, 0.885], ["O", 0.3277, 0.202, 0.9617], ["Ti", 0.7294, 0.0778, 0.7554], ["O", 0.1401, 0.7944, 0.9592], ["Ti", 0.7695, 0.0262, 0.8277], ["N", 0.9664, 0.5932, 0.8624], ["N", 0.445, 0.9919, 0.9579], ["O", 0.6206, 0.1236, 0.9061], ["Zn", 0.1668, 0.1847, 0.6708], ["N", 0.4274, 0.1612, 0.7033], ["O", 0.3339, 0.6777, 0.9601], ["Ti", 0.3244, 0.3277, 0.9349], ["N", 0.8729, 0.6774, 0.6542], ["O", 0.1375, 0.8623, 0.7002], ["O", 0.4563, 0.9481, 0.6507], ["O", 0.6324, 0.8482, 0.6518], ["O", 0.8581, 0.206, 0.9568], ["Ti", 0.1833, 0.9105, 0.7753], ["O", 0.7409, 0.912, 0.7635], ["Ti", 0.5587, 0.5378, 0.7204], ["Ti", 0.9588, 0.6612, 0.9417], ["O", 0.3045, 0.924, 0.9036], ["O", 0.161, 0.1912, 0.7129], ["O", 0.4867, 0.3405, 0.9197], ["O", 0.9607, 0.574, 0.703], ["O", 0.8704, 0.2175, 0.8513], ["O", 0.3198, 0.6515, 0.6566], ["O", 0.7928, 0.5019, 0.9152], ["Ti", 0.9731, 0.4197, 0.8582], ["O", 0.8861, 0.8619, 0.7022], ["O", 0.108, 0.4098, 0.7044], ["O", 0.246, 0.4088, 0.7555], ["O", 0.8783, 0.0739, 0.9075], ["N", 0.5165, 0.5614, 0.8075], ["O", 0.2008, 0.0424, 0.8085], ["Ti", 0.4862, 0.8183, 0.6735], ["O", 0.5766, 0.721, 0.7059], ["O", 0.312, 0.0788, 0.7544], ["N", 0.5069, 0.3829, 0.7482], ["O", 0.1117, 0.8985, 0.8569], ["O", 0.6275, 0.8163, 0.9604], ["O", 0.341, 0.1911, 0.6516], ["Ti", 0.9412, 0.4271, 0.775], ["Ti", 0.6433, 0.5157, 0.9363], ["Ti", 0.9488, 0.854, 0.8326], ["O", 0.1632, 0.6512, 0.9104], ["Ti", 0.2814, 0.9628, 0.8363], ["O", 0.6444, 0.8341, 0.8194], ["Ti", 0.002, 0.8522, 0.6736], ["Ti", 0.8624, 0.667, 0.7751], ["Zn", 0.4814, 0.1708, 0.9415], ["Ti", 0.6586, 0.364, 0.7397], ["Ti", 0.8294, 0.3455, 0.9385]]}, "structure_after_r2scan": {"lattice_angstrom": [[9.567, 5.524, 0.0], [-9.567, 5.524, 0.0], [0.0, 0.0, 45.841]], "sites_fractional": [["Ga", 0.9984, 0.4979, 0.6116], ["Ga", 0.1684, 0.8364, 0.6105], ["Ga", 0.0064, 0.9981, 0.6133], ["Ga", 0.1702, 0.3319, 0.6106], ["Ga", 0.3321, 0.6636, 0.6131], ["Ga", 0.3379, 0.1678, 0.612], ["Ga", 0.5054, 0.4981, 0.612], ["Ga", 0.665, 0.8309, 0.6134], ["Ga", 0.496, 0.9938, 0.6109], ["Ga", 0.6696, 0.3353, 0.6125], ["Ga", 0.8386, 0.6674, 0.6142], ["Ga", 0.8352, 0.1654, 0.6057], ["N", 0.1671, 0.6648, 0.5987], ["N", 0.3368, 0.003, 0.5967], ["N", 0.1691, 0.1658, 0.5981], ["N", 0.3371, 0.5004, 0.5986], ["N", 0.498, 0.8279, 0.5976], ["N", 0.5038, 0.3314, 0.597], ["N", 0.6715, 0.6686, 0.5992], ["N", 0.8361, 0.9978, 0.5994], ["N", 0.6666, 0.1643, 0.5989], ["N", 0.8348, 0.4995, 0.5977], ["N", 0.9992, 0.8329, 0.5971], ["N", 0.0023, 0.3322, 0.5972], ["Ga", 0.1673, 0.6669, 0.5558], ["Ga", 0.3335, 0.0009, 0.555], ["Ga", 0.1671, 0.1659, 0.5556], ["Ga", 0.3348, 0.501, 0.5557], ["Ga", 0.4993, 0.8319, 0.5555], ["Ga", 0.5002, 0.3328, 0.5553], ["Ga", 0.668, 0.6669, 0.5563], ["Ga", 0.8338, 0.9975, 0.5554], ["Ga", 0.6649, 0.1668, 0.5551], ["Ga", 0.8333, 0.5007, 0.5556], ["Ga", 0.9992, 0.8327, 0.5554], ["Ga", 0.0016, 0.3348, 0.5544], ["N", 0.0, 0.5, 0.5414], ["N", 0.1667, 0.8333, 0.5414], ["N", 0.0, 0.0, 0.5414], ["N", 0.1667, 0.3333, 0.5414], ["N", 0.3333, 0.6667, 0.5414], ["N", 0.3333, 0.1667, 0.5414], ["N", 0.5, 0.5, 0.5414], ["N", 0.6667, 0.8333, 0.5414], ["N", 0.5, 0.0, 0.5414], ["N", 0.6667, 0.3333, 0.5414], ["N", 0.8333, 0.6667, 0.5414], ["N", 0.8333, 0.1667, 0.5414], ["Ga", 0.0, 0.5, 0.4987], ["Ga", 0.1667, 0.8333, 0.4987], ["Ga", 0.0, 0.0, 0.4987], ["Ga", 0.1667, 0.3333, 0.4987], ["Ga", 0.3333, 0.6667, 0.4987], ["Ga", 0.3333, 0.1667, 0.4987], ["Ga", 0.5, 0.5, 0.4987], ["Ga", 0.6667, 0.8333, 0.4987], ["Ga", 0.5, 0.0, 0.4987], ["Ga", 0.6667, 0.3333, 0.4987], ["Ga", 0.8333, 0.6667, 0.4987], ["Ga", 0.8333, 0.1667, 0.4987], ["N", 0.1667, 0.6667, 0.4848], ["N", 0.3333, 1.0, 0.4848], ["N", 0.1667, 0.1667, 0.4848], ["N", 0.3333, 0.5, 0.4848], ["N", 0.5, 0.8333, 0.4848], ["N", 0.5, 0.3333, 0.4848], ["N", 0.6667, 0.6667, 0.4848], ["N", 0.8333, 1.0, 0.4848], ["N", 0.6667, 0.1667, 0.4848], ["N", 0.8333, 0.5, 0.4848], ["N", 0.0, 0.8333, 0.4848], ["N", 1.0, 0.3333, 0.4848], ["Ga", 0.1667, 0.6667, 0.4421], ["Ga", 0.3333, 1.0, 0.4421], ["Ga", 0.1667, 0.1667, 0.4421], ["Ga", 0.3333, 0.5, 0.4421], ["Ga", 0.5, 0.8333, 0.4421], ["Ga", 0.5, 0.3333, 0.4421], ["Ga", 0.6667, 0.6667, 0.4421], ["Ga", 0.8333, 1.0, 0.4421], ["Ga", 0.6667, 0.1667, 0.4421], ["Ga", 0.8333, 0.5, 0.4421], ["Ga", 0.0, 0.8333, 0.4421], ["Ga", 1.0, 0.3333, 0.4421], ["N", 0.0, 0.5, 0.4281], ["N", 0.1667, 0.8333, 0.4281], ["N", 0.0, 0.0, 0.4281], ["N", 0.1667, 0.3333, 0.4281], ["N", 0.3333, 0.6667, 0.4281], ["N", 0.3333, 0.1667, 0.4281], ["N", 0.5, 0.5, 0.4281], ["N", 0.6667, 0.8333, 0.4281], ["N", 0.5, 0.0, 0.4281], ["N", 0.6667, 0.3333, 0.4281], ["N", 0.8333, 0.6667, 0.4281], ["N", 0.8333, 0.1667, 0.4281], ["Ga", 0.0, 0.5, 0.3854], ["Ga", 0.1667, 0.8333, 0.3854], ["Ga", 0.0, 0.0, 0.3854], ["Ga", 0.1667, 0.3333, 0.3854], ["Ga", 0.3333, 0.6667, 0.3854], ["Ga", 0.3333, 0.1667, 0.3854], ["Ga", 0.5, 0.5, 0.3854], ["Ga", 0.6667, 0.8333, 0.3854], ["Ga", 0.5, 0.0, 0.3854], ["Ga", 0.6667, 0.3333, 0.3854], ["Ga", 0.8333, 0.6667, 0.3854], ["Ga", 0.8333, 0.1667, 0.3854], ["N", 0.1667, 0.6667, 0.3715], ["N", 0.3333, 1.0, 0.3715], ["N", 0.1667, 0.1667, 0.3715], ["N", 0.3333, 0.5, 0.3715], ["N", 0.5, 0.8333, 0.3715], ["N", 0.5, 0.3333, 0.3715], ["N", 0.6667, 0.6667, 0.3715], ["N", 0.8333, 1.0, 0.3715], ["N", 0.6667, 0.1667, 0.3715], ["N", 0.8333, 0.5, 0.3715], ["N", 0.0, 0.8333, 0.3715], ["N", 1.0, 0.3333, 0.3715], ["H", 0.3333, 1.0, 0.3492], ["H", 0.1667, 0.1667, 0.3492], ["H", 0.3333, 0.5, 0.3492], ["H", 0.5, 0.8333, 0.3492], ["H", 0.6667, 0.6667, 0.3492], ["H", 0.6667, 0.1667, 0.3492], ["H", 0.8333, 0.5, 0.3492], ["H", 0.0, 0.8333, 0.3492], ["H", 1.0, 0.3333, 0.3492], ["Ga", 0.9973, 0.5001, 0.9999], ["Ga", 0.1645, 0.8328, 0.9998], ["Ga", 0.9991, 0.0016, 0.0009], ["Ga", 0.1652, 0.3343, 0.0006], ["Ga", 0.3347, 0.6703, 0.0013], ["Ga", 0.3301, 0.1694, 0.001], ["Ga", 0.4997, 0.5022, 0.001], ["Ga", 0.6635, 0.8345, 0.0004], ["Ga", 0.4951, 1.0, 0.9981], ["Ga", 0.6682, 0.3341, 0.0006], ["Ga", 0.829, 0.6661, 0.0012], ["Ga", 0.8343, 0.1698, 0.9983], ["N", 0.1651, 0.6662, 0.0142], ["N", 0.3285, 0.0012, 0.0139], ["N", 0.1644, 0.1689, 0.0149], ["N", 0.3323, 0.5011, 0.0141], ["N", 0.4987, 0.8373, 0.0145], ["N", 0.5019, 0.3357, 0.0141], ["N", 0.6643, 0.6689, 0.0149], ["N", 0.831, 0.0023, 0.0132], ["N", 0.6657, 0.1649, 0.0129], ["N", 0.8324, 0.4996, 0.015], ["N", 0.9987, 0.8345, 0.0138], ["N", 0.9989, 0.3344, 0.014], ["Ga", 0.1662, 0.6664, 0.0565], ["Ga", 0.3328, 0.9999, 0.0563], ["Ga", 0.1665, 0.1671, 0.057], ["Ga", 0.3331, 0.5001, 0.0567], ["Ga", 0.5, 0.8345, 0.0566], ["Ga", 0.5007, 0.3338, 0.0566], ["Ga", 0.6664, 0.6671, 0.0569], ["Ga", 0.8327, 0.0007, 0.0561], ["Ga", 0.6665, 0.1658, 0.0559], ["Ga", 0.8334, 0.4997, 0.0569], ["Ga", 0.0003, 0.8336, 0.0565], ["Ga", 0.9996, 0.3334, 0.0564], ["N", 0.0, 0.5, 0.0706], ["N", 0.1667, 0.8333, 0.0706], ["N", 0.0, 0.0, 0.0706], ["N", 0.1667, 0.3333, 0.0706], ["N", 0.3333, 0.6667, 0.0706], ["N", 0.3333, 0.1667, 0.0706], ["N", 0.5, 0.5, 0.0706], ["N", 0.6667, 0.8333, 0.0706], ["N", 0.5, 0.0, 0.0706], ["N", 0.6667, 0.3333, 0.0706], ["N", 0.8333, 0.6667, 0.0706], ["N", 0.8333, 0.1667, 0.0706], ["Ga", 0.0, 0.5, 0.1133], ["Ga", 0.1667, 0.8333, 0.1133], ["Ga", 0.0, 0.0, 0.1133], ["Ga", 0.1667, 0.3333, 0.1133], ["Ga", 0.3333, 0.6667, 0.1133], ["Ga", 0.3333, 0.1667, 0.1133], ["Ga", 0.5, 0.5, 0.1133], ["Ga", 0.6667, 0.8333, 0.1133], ["Ga", 0.5, 0.0, 0.1133], ["Ga", 0.6667, 0.3333, 0.1133], ["Ga", 0.8333, 0.6667, 0.1133], ["Ga", 0.8333, 0.1667, 0.1133], ["N", 0.1667, 0.6667, 0.1273], ["N", 0.3333, 1.0, 0.1273], ["N", 0.1667, 0.1667, 0.1273], ["N", 0.3333, 0.5, 0.1273], ["N", 0.5, 0.8333, 0.1273], ["N", 0.5, 0.3333, 0.1273], ["N", 0.6667, 0.6667, 0.1273], ["N", 0.8333, 1.0, 0.1273], ["N", 0.6667, 0.1667, 0.1273], ["N", 0.8333, 0.5, 0.1273], ["N", 0.0, 0.8333, 0.1273], ["N", 1.0, 0.3333, 0.1273], ["Ga", 0.1667, 0.6667, 0.17], ["Ga", 0.3333, 1.0, 0.17], ["Ga", 0.1667, 0.1667, 0.17], ["Ga", 0.3333, 0.5, 0.17], ["Ga", 0.5, 0.8333, 0.17], ["Ga", 0.5, 0.3333, 0.17], ["Ga", 0.6667, 0.6667, 0.17], ["Ga", 0.8333, 1.0, 0.17], ["Ga", 0.6667, 0.1667, 0.17], ["Ga", 0.8333, 0.5, 0.17], ["Ga", 0.0, 0.8333, 0.17], ["Ga", 1.0, 0.3333, 0.17], ["N", 0.0, 0.5, 0.1839], ["N", 0.1667, 0.8333, 0.1839], ["N", 0.0, 0.0, 0.1839], ["N", 0.1667, 0.3333, 0.1839], ["N", 0.3333, 0.6667, 0.1839], ["N", 0.3333, 0.1667, 0.1839], ["N", 0.5, 0.5, 0.1839], ["N", 0.6667, 0.8333, 0.1839], ["N", 0.5, 0.0, 0.1839], ["N", 0.6667, 0.3333, 0.1839], ["N", 0.8333, 0.6667, 0.1839], ["N", 0.8333, 0.1667, 0.1839], ["Ga", 0.0, 0.5, 0.2266], ["Ga", 0.1667, 0.8333, 0.2266], ["Ga", 0.0, 0.0, 0.2266], ["Ga", 0.1667, 0.3333, 0.2266], ["Ga", 0.3333, 0.6667, 0.2266], ["Ga", 0.3333, 0.1667, 0.2266], ["Ga", 0.5, 0.5, 0.2266], ["Ga", 0.6667, 0.8333, 0.2266], ["Ga", 0.5, 0.0, 0.2266], ["Ga", 0.6667, 0.3333, 0.2266], ["Ga", 0.8333, 0.6667, 0.2266], ["Ga", 0.8333, 0.1667, 0.2266], ["N", 0.1667, 0.6667, 0.2406], ["N", 0.3333, 1.0, 0.2406], ["N", 0.1667, 0.1667, 0.2406], ["N", 0.3333, 0.5, 0.2406], ["N", 0.5, 0.8333, 0.2406], ["N", 0.5, 0.3333, 0.2406], ["N", 0.6667, 0.6667, 0.2406], ["N", 0.8333, 1.0, 0.2406], ["N", 0.6667, 0.1667, 0.2406], ["N", 0.8333, 0.5, 0.2406], ["N", 0.0, 0.8333, 0.2406], ["N", 1.0, 0.3333, 0.2406], ["H", 0.3333, 1.0, 0.2628], ["H", 0.1667, 0.1667, 0.2628], ["H", 0.3333, 0.5, 0.2628], ["H", 0.5, 0.8333, 0.2628], ["H", 0.6667, 0.6667, 0.2628], ["H", 0.6667, 0.1667, 0.2628], ["H", 0.8333, 0.5, 0.2628], ["H", 0.0, 0.8333, 0.2628], ["H", 1.0, 0.3333, 0.2628], ["O", 0.1624, 0.334, 0.651], ["O", 0.6554, 0.1705, 0.7408], ["O", 0.2764, 0.7654, 0.856], ["Ti", 0.8484, 0.5122, 0.6743], ["N", 0.462, 0.7933, 0.9083], ["N", 0.2906, 0.6089, 0.8026], ["Ti", 0.1477, 0.473, 0.6706], ["Ti", 0.0186, 0.1571, 0.9378], ["N", 0.2961, 0.8184, 0.7473], ["Ti", 0.1188, 0.2757, 0.7386], ["Zn", 0.3359, 0.0049, 0.674], ["N", 0.8166, 0.6424, 0.9609], ["Ti", 0.5182, 0.6941, 0.9357], ["Ti", 0.6588, 0.7218, 0.7858], ["N", 0.9861, 0.4945, 0.9575], ["O", 0.5531, 0.9476, 0.7626], ["O", 0.4611, 0.0519, 0.8547], ["Ti", 0.3319, 0.8358, 0.9386], ["Ti", 0.5253, 0.3448, 0.6739], ["Ti", 0.3956, 0.778, 0.7752], ["N", 0.0402, 0.7887, 0.7524], ["O", 0.787, 0.0189, 0.7187], ["O", 0.7379, 0.6622, 0.7522], ["Ti", 0.1435, 0.7635, 0.8862], ["O", 0.6392, 0.6435, 0.9151], ["Ti", 0.8358, 0.6051, 0.8792], ["O", 0.1696, 0.4954, 0.861], ["N", 0.8202, 0.4592, 0.7679], ["O", 0.1763, 0.8711, 0.6486], ["Zn", 0.1684, 0.5111, 0.9423], ["O", 0.0924, 0.1353, 0.7668], ["Ti", 0.51, 0.9691, 0.8855], ["O", 0.0021, 0.0266, 0.9613], ["Ti", 0.6242, 0.6401, 0.8449], ["O", 0.7835, 0.1058, 0.7975], ["O", 0.4707, 0.6269, 0.863], ["O", 0.2475, 0.3234, 0.8122], ["O", 0.9901, 0.4628, 0.6514], ["O", 0.4287, 0.3934, 0.7017], ["O", 0.5249, 0.4732, 0.6501], ["O", 0.687, 0.348, 0.6526], ["O", 0.0934, 0.559, 0.7551], ["O", 0.0086, 0.4559, 0.8151], ["O", 0.9907, 0.7534, 0.9059], ["O", 0.829, 0.7268, 0.8044], ["Ti", 0.3656, 0.2197, 0.7294], ["Ti", 0.174, 0.6519, 0.8221], ["Ti", 0.7731, 0.8467, 0.7244], ["N", 0.3237, 0.8574, 0.8034], ["O", 0.4893, 0.6687, 0.7661], ["O", 0.1642, 0.3372, 0.9596], ["Ti", 0.1371, 0.141, 0.804], ["O", 0.0578, 0.7362, 0.8055], ["Ti", 0.3624, 0.4927, 0.7926], ["O", 0.6678, 0.9849, 0.8648], ["N", 0.6932, 0.4631, 0.7033], ["O", 0.1779, 0.21, 0.9153], ["O", 0.943, 0.2603, 0.7532], ["O", 0.4785, 0.902, 0.7038], ["O", 0.496, 0.5085, 0.9602], ["O", 0.9075, 0.3352, 0.9004], ["Ti", 0.4626, 0.0128, 0.7332], ["Ti", 0.1156, 0.7169, 0.7268], ["O", 0.6675, 0.5117, 0.8612], ["O", 0.3348, 0.5109, 0.9158], ["Ti", 0.803, 0.1403, 0.8882], ["O", 0.837, 0.7663, 0.8604], ["N", 0.9694, 0.0159, 0.8257], ["O", 0.6757, 0.3249, 0.9594], ["O", 0.0275, 0.0025, 0.6534], ["Ti", 0.3337, 0.6184, 0.8851], ["O", 0.3355, 0.2029, 0.9618], ["Ti", 0.7552, 0.0673, 0.7557], ["O", 0.1471, 0.7928, 0.9595], ["Ti", 0.7959, 0.0224, 0.8288], ["N", 0.9787, 0.5854, 0.8626], ["N", 0.4528, 0.9917, 0.9581], ["O", 0.6337, 0.1191, 0.9064], ["Zn", 0.176, 0.1794, 0.6711], ["N", 0.4521, 0.1565, 0.7038], ["O", 0.3402, 0.677, 0.9604], ["Ti", 0.3331, 0.3286, 0.9346], ["N", 0.8813, 0.6712, 0.6543], ["O", 0.1677, 0.8653, 0.7003], ["O", 0.4655, 0.9579, 0.65], ["O", 0.6389, 0.8435, 0.6524], ["O", 0.8652, 0.2055, 0.9572], ["Ti", 0.2089, 0.896, 0.7759], ["O", 0.7664, 0.9022, 0.7643], ["Ti", 0.5832, 0.5309, 0.7228], ["Ti", 0.9681, 0.6601, 0.942], ["O", 0.3147, 0.9203, 0.9038], ["O", 0.1836, 0.1857, 0.7127], ["O", 0.4961, 0.3409, 0.9196], ["O", 0.9897, 0.5791, 0.7004], ["O", 0.8877, 0.2114, 0.8518], ["O", 0.3193, 0.6501, 0.6556], ["O", 0.8029, 0.4988, 0.9158], ["Ti", 0.9874, 0.4156, 0.8574], ["O", 0.9158, 0.8522, 0.704], ["O", 0.1259, 0.4058, 0.7047], ["O", 0.2727, 0.402, 0.7551], ["O", 0.8903, 0.0709, 0.9081], ["N", 0.5446, 0.5572, 0.8094], ["O", 0.2198, 0.0274, 0.8079], ["Ti", 0.4865, 0.8251, 0.6702], ["O", 0.6111, 0.7056, 0.7086], ["O", 0.3389, 0.0664, 0.7546], ["N", 0.5271, 0.3681, 0.7502], ["O", 0.1326, 0.892, 0.857], ["O", 0.6345, 0.8159, 0.9609], ["O", 0.3497, 0.1854, 0.6524], ["Ti", 0.9656, 0.419, 0.7744], ["Ti", 0.6518, 0.5146, 0.9356], ["Ti", 0.9719, 0.8488, 0.8327], ["O", 0.1762, 0.6488, 0.9108], ["Ti", 0.3034, 0.95, 0.8362], ["O", 0.6747, 0.8266, 0.8209], ["Ti", 0.0203, 0.8433, 0.6739], ["Ti", 0.8922, 0.6561, 0.7752], ["Zn", 0.4884, 0.1704, 0.9414], ["Ti", 0.678, 0.3496, 0.7403], ["Ti", 0.8378, 0.3455, 0.9385]]}, "definitions": "The barrier for holes is the channel's valence edge less the insulator's, and that for electrons is the insulator's conduction edge less the channel's. By our own rule, the glass's valence edge passes over one filled level for every 20 anions, which in oxides usually puts it 0.2 to 0.7 eV under the highest, and with nitrogen can put it further. Its conduction edge passes over up to as many empty levels that are spread over fewer than ten atoms.", "run_times": ["r²SCAN and HSE06 on the channel's crystal (4 atoms): 11 s on 16 vCPUs (Intel Xeon).", "melt, quench and vibrations of the glass with PET-MAD, 6 runs (109 atoms): 2,944 to 3,206 s each on 4 vCPUs (AMD EPYC).", "r²SCAN relaxation of the glass in the DFT code, 6 runs (109 atoms): 180 to 364 s each on 16 vCPUs (AMD EPYC).", "levels of the glass in the DFT code, once with HSE06 and twice with dielectric-dependent PBE0, 6 runs (109 atoms): 330 to 1,039 s each on 16 vCPUs (AMD EPYC, Intel Xeon).", "melt and quench of the insulator on the channel with PET-MAD, 10 runs (291 atoms): 1,472 to 1,752 s each on 16 vCPUs (AMD EPYC).", "r²SCAN relaxation of the stack in the DFT code, 10 runs (381 atoms): 394 to 645 s each on 16 vCPUs (AMD EPYC, Intel Xeon)."]}